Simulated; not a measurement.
{"formula": "LaCo2B2", "space_group": "I4/mmm", "property": "shifts of the vibrations at Γ with pressure", "method": {"name": "harmonic modes at Γ, from force constants by perturbation theory in r²SCAN, in cells with 2% less and more volume, with the shape and atoms relaxed", "program": "The DFT code, with our own scripts for the modes and their slopes", "known_error": "In our only test on a metal, Sb, the slope was nearly twice the measured one, while in 14 insulators without moments, half of 62 measured slopes, all under 10 cm⁻¹ per GPa, were met within 0.4."}, "notes": ["A Grüneisen parameter is −d ln ν/d ln V, and a slope is that times the frequency over the bulk modulus, both at zero pressure and 0 K.", "In our tests, two codes' Grüneisen parameters differed by up to 0.15 for lines above 170 cm⁻¹, and mostly by up to 0.4 for those from 90 to 150, and none under 90 was compared. For a line near 90 cm⁻¹ that pressure softens fast, they were −5.9 and −4.4.", "In our tests on 20 non-magnetic metals in r²SCAN, 1.5 times the k-points along each axis changed the highest line's Grüneisen parameter by 3% or less in 18, and by 10 and 14% in the other two.", "The k-points can move a metal's low modes far: in our tests a denser mesh raised one by half in one metal, and made a large imaginary one real in another."], "caution": "Some of these results are doubtful; see the notes after them.", "structure": {"cell": {"a": 3.58, "c": 10.291}, "sites": [["La", "2a", 0, 0, 0], ["Co", "4d", 0, 0.5, 0.25], ["B", "4e", 0, 0, 0.3307]], "relaxed_in": "r²SCAN", "starting_structure": "a calculated one from the Materials Project"}, "values": {"highest_mode_slope_cm-1_per_GPa": 4.2, "highest_mode_gruneisen_parameter": 0.97, "least_gruneisen_parameter_of_modes_from_50_cm-1": 0.63, "modes": [{"frequency_cm-1": 121, "symmetry": "Eu", "allowed_in": "infrared", "gruneisen_parameter": 2.2, "slope_cm-1_per_GPa": 1.9, "kinetic_energy_and_motion": "La 50%, Co 45%"}, {"frequency_cm-1": 164, "symmetry": "A2u", "allowed_in": "infrared", "gruneisen_parameter": 2.6, "slope_cm-1_per_GPa": 3.1, "kinetic_energy_and_motion": "La 50%, Co 42%"}, {"frequency_cm-1": 225, "symmetry": "B1g", "allowed_in": "Raman", "gruneisen_parameter": 0.68, "slope_cm-1_per_GPa": 1.1, "kinetic_energy_and_motion": "Co 100%"}, {"frequency_cm-1": 325, "symmetry": "Eg", "allowed_in": "Raman", "gruneisen_parameter": 0.83, "slope_cm-1_per_GPa": 1.9, "kinetic_energy_and_motion": "Co 91%"}, {"frequency_cm-1": 482, "symmetry": "A2u", "allowed_in": "infrared", "gruneisen_parameter": 1.0, "slope_cm-1_per_GPa": 3.4, "kinetic_energy_and_motion": "B 85%, Co 15%"}, {"frequency_cm-1": 534, "symmetry": "A1g", "allowed_in": "Raman", "gruneisen_parameter": 0.63, "slope_cm-1_per_GPa": 2.4, "kinetic_energy_and_motion": "B 100%"}, {"frequency_cm-1": 573, "symmetry": "Eu", "allowed_in": "infrared", "gruneisen_parameter": 1.06, "slope_cm-1_per_GPa": 4.3, "kinetic_energy_and_motion": "B 87%; stretches Co–B"}, {"frequency_cm-1": 607, "symmetry": "Eg", "allowed_in": "Raman", "gruneisen_parameter": 0.97, "slope_cm-1_per_GPa": 4.2, "kinetic_energy_and_motion": "B 91%; stretches Co–B"}], "bulk_modulus_GPa": 141, "percent_change_of_axes_for_1_percent_of_volume": {"a": 0.25, "c": 0.5}}, "ground_state": {"method": "r²SCAN", "program": "dft", "energy_above_hull_meV_per_atom": 0, "magnetic_order": "none"}, "notes_on_the_results": {"notes": ["If it's really a metal, free electrons largely hide the infrared lines.", "A separate calculation of its harmonic spectrum, by frozen waves, found no imaginary mode at its own wavevectors.", "The remaining notes are on the crystal's structure and ground state.", "Learned potentials relaxed some other structures of this formula and put them higher, and DFT didn't calculate them, so one may still be lower."]}, "run_times": {"this_property": ["r²SCAN relaxation in a fixed cell, 5 runs (5 atoms, 1,600 k-points): from 8 s (2 steps) to 10 s (3 steps) on 16 vCPUs (AMD EPYC), summing to 46 s.", "r²SCAN DFPT Γ-point phonons with their ground state, 3 runs (5 atoms, 1,600 k-points): 2.0 to 2.4 min each on 16 vCPUs (AMD EPYC), summing to 6.7 min.", "Together these used 2.0 vCPU-hours."]}}